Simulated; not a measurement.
{"formula": "TlReO2F4", "space_group": "P-42_1m", "property": "one free layer's structure and bands, and the energy to peel it off the crystal", "method": {"name": "r²SCAN+rVV10, with HSE06 for the gap that is marked so", "program": "dft", "known_error": "In our tests its exfoliation energies lay within the wide scatter of measurements for three crystals and 35% under the one measurement for a fourth, the gaps of 11 monolayers were on average a fifth narrower than tunnelling spectra give on a substrate (which itself narrows them), and the ionisation energies of three dichalcogenides were within 0.15 eV of the usual values on a substrate, so that with the narrow gaps their affinities came out 0.4 to 0.6 eV too large, while wide-gap BN's ionisation energy was 1.5 eV too small. Those tests were all without HSE06."}, "notes": ["Energies are for each Å² that the layer has in the crystal.", "The layer's other figures leave out spin–orbit coupling.", "The shortest contact between the crystal's layers is O–F.", "The layer was relaxed with about 14 Å of vacuum between its images, keeping its symmetry, and wasn't tested for distortions or unstable vibrations. Its cell is converged to about 0.3% by its stress, with any steps made between relaxations in fixed cells.", "The space group and the ground state are the bulk crystal's, as are the sizes of the errors in the later notes, though their warnings about the method hold for the layer too.", "The remaining notes are on the crystal's structure and ground state.", "The gap of a halide in r²SCAN+rVV10 is typically 25 to 35% too narrow, by our tests.", "With spin–orbit coupling a gap in r²SCAN+rVV10 is usually too narrow, so it needn't be nearer the real one than the gap without."], "caution": "Some of these results are doubtful; see the notes after them.", "structure": {"free_layer": {"layer_group_in_its_standard_setting": "p-42_1m", "cell": {"a": 5.339, "b": 5.339, "gamma": 90.0}, "columns": ["element", "x", "y", "height_Å"], "atoms": [["Tl", 0.0, 0.5, -0.939], ["Tl", 0.5, 0.0, 0.939], ["Re", 0.5, 0.0, -3.204], ["Re", 0.0, 0.5, 3.204], ["O", 0.3251, 0.8251, -4.246], ["O", 0.675, 0.1749, -4.246], ["O", 0.1749, 0.3251, 4.246], ["O", 0.825, 0.6749, 4.246], ["F", 0.2551, 0.2449, -2.889], ["F", 0.7449, 0.7551, -2.889], ["F", 0.3362, 0.8362, -1.607], ["F", 0.6638, 0.1638, -1.607], ["F", 0.1638, 0.3362, 1.607], ["F", 0.8362, 0.6638, 1.607], ["F", 0.2449, 0.7449, 2.889], ["F", 0.7551, 0.2551, 2.889]], "relaxed_in": "r²SCAN+rVV10"}, "bulk_crystal": {"cell": {"a": 5.24, "c": 10.127}, "sites": [["Tl", "2c", 0, 0.5, 0.0903], ["Re", "2c", 0, 0.5, 0.6778], ["O", "4e", 0.1786, 0.6786, 0.5752], ["F", "4e", 0.1664, 0.6664, 0.8358], ["F", "4e", 0.251, 0.751, 0.2896]], "relaxed_in": "r²SCAN+rVV10", "starting_structure": "a guess, made by putting other elements into another crystal's structure, and relaxing or resizing it with learned potentials"}}, "values": {"exfoliation_energy_meV_per_Å2": 15.2, "exfoliation_energy_meV_per_atom": 26, "layer_band_gap_eV": 3.02, "layer_gap_is_direct": false, "layer_least_direct_gap_eV": 3.16, "layer_valence_top_at": "a point 0.7 of the way from Γ to X", "layer_conduction_bottom_at": "M", "layer_band_gap_hse06_eV": 3.84, "layer_band_gap_with_spin_orbit_eV": 2.94, "layer_ionisation_energy_eV": 8.63, "layer_electron_affinity_eV": 5.61, "layer_magnetic_order": "none", "layer_thickness_between_outermost_nuclei_Å": 8.49, "layer_strain_when_freed_percent": 1.9, "layer_spacing_in_the_crystal_Å": 10.13, "shortest_contact_between_layers_Å": 2.94}, "ground_state": {"method": "r²SCAN+rVV10", "program": "dft", "energy_above_hull_meV_per_atom": 23, "magnetic_order": "none"}, "notes_on_the_results": {"notes": ["Where the edges lie is less sure than the gap, since other valleys may come close.", "In HSE06, by the DFT code, at the same positions and without spin–orbit coupling, the layer's gap is 3.84 eV, indirect by 0.15 eV. The crystal's gap in HSE06 is 3.80 eV.", "In the DFT code's r²SCAN+rVV10, the layer's gap is 2.94 eV with spin–orbit coupling and 3.02 eV without."]}, "run_times": {"this_property": ["r²SCAN+rVV10 single point, 8 runs (16 atoms): from 9 s to 27 s (both of those: 75 k-points) on 4 vCPUs, summing to 2.4 min.", "r²SCAN+rVV10 relaxation in a fixed cell, 5 runs (16 atoms, 25 k-points, cell with vacuum): from 8 s to 15 s (both of those: 5 steps) on 16 vCPUs, summing to 54 s.", "r²SCAN+rVV10 single point with band energies, 4 runs (16 atoms, 25 k-points, cell with vacuum): from 10 s to 14 s (both of those: bands at 29 k-points) on 16 vCPUs (AMD EPYC), summing to 50 s.", "HSE06 single point with band energies, 2 runs (16 atoms, bands at 3 k-points): 31 s (75 k-points) and 35 s (16 k-points, cell with vacuum) on 16 vCPUs (AMD EPYC).", "r²SCAN+rVV10+SOC single point with band energies (16 atoms, 16 k-points, bands at 14 k-points, cell with vacuum): 21 s on 16 vCPUs (AMD EPYC).", "Together these used 61 vCPU-minutes."]}}